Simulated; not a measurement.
{"material": "amorphous Ti₆₇Ta₂₈Pb₅ oxide", "nominal_atomic_percent": {"O": 67.64, "Pb": 1.62, "Ta": 9.06, "Ti": 21.68}, "how_its_cells_were_made": "The learned potential PET-MAD-S 1.6 cooled 6 melts of about 100 atoms (starting temperature 3400 to 4400 K) at 76 to 97 K/ps, with its pressure corrected to DFT's, to 45% of their starting temperature, and then to 300 K in a few ps. VASP, in r²SCAN+rVV10 without spin, then relaxed each glass's atoms and volume at 0 K. Springs kept the hot anions from pairing. So fast a quench leaves more disorder than a real glass has, and the composition may really crystallise or unmix.", "cell": "Number 4 of 6. One cell's values scatter about the glass's.", "atoms_in_the_cell": {"O": 66, "Pb": 2, "Ta": 8, "Ti": 22}, "structure": {"method": "A learned potential's quench, last relaxed in r²SCAN+rVV10 by our DFT code.", "cubic_cell_side_angstrom": 10.69, "positions_angstrom": {"O": [[0.6, 1.91, 1.47], [2.73, 8.12, 2.67], [1.77, 5.94, 3.66], [5.09, 1.26, 7.14], [9.73, 6.72, 2.6], [9.1, 7.23, 7.73], [0.5, 8.3, 4.28], [6.15, 1.41, 4.61], [9.48, 9.51, 2.71], [9.53, 4.15, 2.1], [8.76, 1.69, 2.51], [0.94, 3.21, 4.24], [7.49, 4.26, 8.37], [2.61, 9.71, 5.22], [1.09, 10.12, 1.64], [3.63, 2.23, 1.41], [7.65, 1.42, 7.85], [9.08, 0.17, 0.37], [1.16, 5.04, 6.56], [4.77, 10.55, 3.43], [6.71, 3.62, 5.92], [4.64, 2.93, 9.76], [5.3, 7.75, 10.06], [2.9, 7.06, 5.74], [9.97, 3.75, 7.72], [9.13, 2.74, 5.27], [7.31, 6.33, 3.11], [2.08, 7.98, 8.71], [6.87, 9.31, 2.85], [5.1, 5.58, 8.69], [6.6, 6.78, 6.72], [1.97, 0.98, 9.96], [4.87, 3.39, 3.75], [6.07, 1.76, 1.87], [5.22, 8.42, 4.61], [5.26, 5.72, 4.77], [0.14, 6.01, 9.32], [9.14, 3.42, 10.62], [4.01, 10.66, 0.71], [2.67, 5.36, 8.94], [10.12, 1.39, 8.77], [8.41, 8.22, 4.79], [7.16, 2.21, 10.38], [0.3, 0.25, 4.12], [9.42, 9.64, 6.6], [7.45, 3.76, 3.38], [6.66, 4.53, 1.16], [2.96, 7.08, 0.28], [6.56, 9.7, 6.37], [8.0, 8.14, 0.73], [5.76, 0.15, 9.61], [0.8, 1.93, 6.35], [8.18, 0.18, 4.58], [10.02, 5.38, 4.93], [2.35, 2.93, 8.04], [4.23, 8.17, 7.51], [4.36, 5.62, 2.16], [1.86, 10.45, 7.62], [4.53, 4.1, 6.85], [2.52, 0.78, 3.1], [0.83, 3.42, 9.88], [1.55, 4.82, 1.3], [10.27, 8.83, 9.73], [7.64, 9.31, 8.6], [3.42, 1.95, 5.04], [0.74, 7.92, 6.7]], "Pb": [[7.06, 6.06, 10.12], [4.89, 8.74, 1.54]], "Ta": [[5.25, 1.53, 0.16], [1.09, 6.52, 5.28], [2.64, 6.2, 1.93], [5.07, 2.53, 5.81], [8.68, 2.66, 8.86], [8.28, 8.0, 2.65], [3.82, 7.08, 9.18], [1.8, 9.51, 3.54]], "Ti": [[0.23, 3.6, 0.9], [9.63, 9.72, 4.85], [4.85, 7.23, 5.76], [1.58, 1.65, 4.69], [0.9, 4.58, 8.53], [8.96, 5.26, 3.38], [6.36, 4.95, 7.13], [2.29, 0.8, 1.01], [7.74, 3.11, 1.32], [8.05, 8.35, 6.8], [7.95, 2.03, 4.17], [4.36, 1.63, 3.07], [10.04, 0.4, 1.87], [5.78, 4.9, 3.23], [0.11, 7.61, 8.51], [1.23, 1.33, 8.32], [8.64, 9.36, 10.14], [3.77, 3.92, 8.55], [6.27, 10.06, 4.42], [10.62, 3.59, 5.84], [6.43, 0.11, 7.92], [2.44, 8.85, 6.98]]}}, "density": {"method": "The volume that VASP's r²SCAN+rVV10 gave after the learned potential's quench.", "known_error": "It was 4% from the measured density (root mean square) in 45 oxide glasses and dense films.", "g_per_cm3": 5.4}, "thermal_conductivity": {"method": "Calculated by the harmonic theory of Allen and Feldman, in r²SCAN+rVV10 without spin, by our plane-wave PAW DFT code. That relaxed the cell's atoms again at its volume, to 0.003 eV/Å, and found its force constants by perturbation theory, at 500 eV and Γ. They were interpolated to 4×4×4 wavevectors, with the long-ranged forces of the Born charges. A mode's diffusivity sums its couplings to the others by the heat flux, and we gave that sum's delta function a Gaussian's standard deviation of 1.2 meV, which is four spacings of the lower half of the modes. The modes have Bose–Einstein statistics, and the structure is frozen at every temperature. Anharmonicity, the long free paths of sound waves, any electrons' heat and a film's interfaces are left out.", "known_error": "It usually reads low, and it failed its check on films. For about 55 bulk oxide glasses at room temperature, it gave a median 0.8 of the measured value, and 0.65 to 1.1 for eight in ten. About a quarter of those were measured as diffusivities, which we multiplied by our own heat capacities. For 19 oxide and nitride films the median was 0.8 too, but that range was 0.5 to 1.6, and it predicted the changes between one laboratory's films no better than assuming none. In–Zn and In–Ga–Zn oxides read 0.45 to 0.75, and no oxide of Hf or Zr could be checked. Other temperatures are nearly unchecked, and the cold values can be much lower still, as Si₃N₄'s was at 100 K.", "cautions": ["Some of these results are doubtful; see the notes after them."], "at_300_k_w_per_m_k": 0.92, "along_x_y_and_z_at_300_k_w_per_m_k": [0.927, 0.912, 0.921], "by_temperature_w_per_m_k": {"100 K": 0.415, "150 K": 0.606, "200 K": 0.746, "250 K": 0.847, "300 K": 0.92, "400 K": 1.01, "500 K": 1.07, "600 K": 1.1}, "notes_on_the_results": {"cautions": ["In this cell, some interpolated modes away from Γ are imaginary, and are left out."]}}, "dielectric_response": {"method": "Perturbation theory in r²SCAN+rVV10 by our DFT code, on a shifted 2×2×2 mesh, with the ions' part from the harmonic modes at Γ. One soft mode can dominate that part in a cell.", "known_error": "These weren't themselves checked against measurements. In 356 oxide cells both constants were a median 2% above those of a method in VASP, whose static constant erred by about 25% against measured oxides. That one was 1.6 to 1.8 times too high for five of nine films with much La or Zr, and only 0.4 to 0.6 of the four highest measured constants, those of Nb₂O₅, SrTa₂O₆, LaLuO₃ and a bismuth borate.", "electronic_dielectric_constant": 5.17, "static_dielectric_constant": 33.2, "mean_born_charges_e": {"O": -2.65, "Pb": 3.33, "Ta": 6.53, "Ti": 5.26}}, "run_times": ["r²SCAN+rVV10 relaxation, perturbation theory with a field and Allen–Feldman sums in our DFT code (98 atoms): 600 s on 16 vCPUs (AMD EPYC)."]}